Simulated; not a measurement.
{"formula": "Y2RhPt3Ga4", "space_group": "P-4m2", "property": "orbital make-up of the electronic states", "method": {"name": "r²SCAN, with Löwdin's projections of the states", "program": "our DFT code", "known_error": "In our tests on 61 crystals, our DFT code and VASP agreed within 0.05 eV on a centre and 1 point on a share nine times in ten, but another choice of orbitals often changes a share by 10 to 60% of itself, and typically moves a centre by 0.1 eV, or by 0.3 for an early metal's d and 0.7 for a metal's p."}, "notes": ["Our DFT code projects the states on free atoms' orbitals, made orthogonal by Löwdin's method, and our own script averages over energy, so counts and shares are approximate.", "A shell's centre is the mean energy of the middle 80% of its filled states, over all its element's atoms, and its marks are the means around their 10% and 90% points. Its count includes its share of the bonds, so a formally empty shell has one too.", "Energies are from the Fermi level, and states are counted down to −12 eV, or −17 for Y 4d, Ga 4s and Ga 4p. A shell may have gaps between its marks, so its centre is a mean and needn't be a level. Weight in a distant band can pull a mark far out, and the centre too.", "Densities of states are of both spins, and are converged to about 5%, except beside narrow peaks and in dips. Those at the Fermi level are averaged over about 0.1 eV, so beside a steep edge they take in its tail.", "The rest of the states lies in shells that aren't named, such as most elements' outer s, or in no orbital, as between the atoms. Most metals' empty p shells aren't projected on, so their neighbours' counts and shares take in part of that weight.", "The d shell of Y is wide enough to take in part of the neighbours' states, so its weight in the filled states and at the Fermi level can be too high.", "These states are calculated without spin–orbit coupling, which would split Pt 5d."], "structure": {"cell": {"a": 4.163, "c": 10.476}, "sites": [["Y", "2g", 0, 0.5, 0.2459], ["Rh", "1a", 0, 0, 0], ["Pt", "1b", 0.5, 0.5, 0], ["Pt", "2g", 0, 0.5, 0.6378], ["Ga", "1c", 0.5, 0.5, 0.5], ["Ga", "1d", 0, 0, 0.5], ["Ga", "2g", 0, 0.5, 0.8713]], "relaxed_in": "r²SCAN", "starting_structure": "a calculated one from the Alexandria database"}, "values": {"filled_shells": {"Y 4d": {"electrons_per_atom": 1.8, "centre_eV": -2.77, "lower_mark_eV": -7.0, "upper_mark_eV": -0.2}, "Rh 4d": {"electrons_per_atom": 8.4, "centre_eV": -2.52, "lower_mark_eV": -4.7, "upper_mark_eV": -1.3}, "Pt 5d": {"electrons_per_atom": 8.9, "centre_eV": -3.82, "lower_mark_eV": -5.4, "upper_mark_eV": -2.2}, "Ga 4s": {"electrons_per_atom": 1.1, "centre_eV": -7.09, "lower_mark_eV": -9.4, "upper_mark_eV": -1.8}, "Ga 4p": {"electrons_per_atom": 2.2, "centre_eV": -3.5, "lower_mark_eV": -7.0, "upper_mark_eV": -0.5}}, "states_at_the_fermi_level_per_eV_per_atom": 0.61, "mean_states_per_eV_per_atom_in_ranges_from_the_fermi_level": {"−1.5 to 0 eV": 0.46, "−0.3 to 0 eV": 0.53, "0 to 0.3 eV": 0.48, "0 to 1.5 eV": 0.46}, "shares_at_the_fermi_level_percent": {"Ga 4p": 36, "Y 4d": 31, "Pt 5d": 14, "Rh 4d": 7, "Ga 4s": 4, "the rest": 8}, "states_at_the_fermi_level_per_eV_per_atom_of_its_element": {"Y 4d": 0.94, "Rh 4d": 0.42, "Pt 5d": 0.29, "Ga 4s": 0.061, "Ga 4p": 0.55}}, "ground_state": {"method": "r²SCAN", "program": "our DFT code", "energy_above_hull_meV_per_atom": 11, "magnetic_order": "none"}, "notes_on_the_results": {"notes": ["Within 1.5 eV of the Fermi level the density of states, per eV and atom and averaged over about 0.1 eV, is highest (0.61) at the Fermi level. Within 1.5 eV of the Fermi level it is lowest (0.34) at the upper end of that range."]}, "run_times": {"this_property": ["Our DFT code, r²SCAN single point with density of states (10 atoms, 324 k-points, 1,792-point k-mesh for the density of states): 35 s on 16 vCPUs (AMD EPYC)."]}}